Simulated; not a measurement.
{"formula": "Na2YCuF8", "space_group": "P-1", "property": "effective masses", "method": {"name": "r²SCAN without spin–orbit coupling or phonons, as the bare bands' conductivity masses, averaged over each edge's carriers at 300 K", "program": "The DFT code and BoltzTraP2 26.3.1"}, "notes": ["A carrier's mass is the harmonic mean over directions.", "The distance to the next band is the least at one k-point, among the states within 0.1 eV of the edge.", "Values are capped at 50 mₑ. A heavier mass is only rough, and the interpolation's noise can make it far too light.", "Coordinates of k are in the reciprocal axes of the conventional cell.", "The remaining notes are on the crystal's structure and ground state.", "In our tests on oxides and fluorides of Cu or Ag that is beyond divalent, the gap in r²SCAN was typically 45 to 65% narrower than HSE06's, which may itself be too wide."], "caution": "Some of these results are doubtful; see the notes after them.", "values": {"electron_mass_mₑ": 19, "electron_masses_by_direction_mₑ": {"at 2° from [110]": 6.7, "at 18° from [1−10]": "over 50", "at 6° from c": "over 50"}, "electron_density_of_states_mass_mₑ": 21, "effective_density_of_conduction_states_at_300_K_per_cm3": 2.4e+21, "conduction_bottom_at": "Γ", "distance_to_the_next_conduction_band_eV": "over 5", "hole_mass_mₑ": 4.9, "hole_masses_by_direction_mₑ": {"along a": 1.7, "at 26° from the normal to the ac plane": "over 50", "along [01−1]": "over 50"}, "hole_density_of_states_mass_mₑ": 11, "effective_density_of_valence_states_at_300_K_per_cm3": 9.2e+20, "valence_top_at": "zone-boundary point k = (0, 0, 0.5)", "distance_to_the_next_valence_band_eV": 0.1}, "structure": {"cell": {"a": 3.562, "b": 4.934, "c": 9.408, "alpha": 93.9, "beta": 90.05, "gamma": 92.09}, "sites": [["Na", "2i", 0.498, 0.4761, 0.7265], ["Y", "1a", 0, 0, 0], ["Cu", "1b", 0, 0, 0.5], ["F", "2i", 0.0083, 0.6766, 0.837], ["F", "2i", 0.025, 0.82, 0.3338], ["F", "2i", 0.3598, 0.2327, 0.4533], ["F", "2i", 0.4932, 0.8133, 0.0936]], "relaxed_in": "r²SCAN", "starting_structure": "a calculated one from the Alexandria database"}, "ground_state": {"method": "r²SCAN", "program": "dft", "energy_above_hull_meV_per_atom": 91, "magnetic_order": "none"}, "notes_on_the_results": {"notes": ["Electrons, whose edge lies at Γ: 6.65 mₑ at 2° from [110], 140 at 18° from [1−10] and 750 at 6° from c, with a harmonic mean of 18.9. Their density-of-states mass, with all bands and valleys, is 20.9 mₑ. At the edge's own wavevector, the next band lies 5.42 eV higher. Among the states within 0.1 eV of the edge, that vertical distance is no smaller.", "The valence band comes within 0.02 eV of its top at Γ too.", "Holes, whose edge lies at the zone-boundary point k = (0, 0, 0.5): 1.67 mₑ along a, 110 at 26° from the normal to the ac plane and 230 along [01−1], with a harmonic mean of 4.91. Their band comes within 0.02 eV of that edge at Γ, where the gap counts as direct. Their density-of-states mass, with all bands and valleys, is 11.0 mₑ. At the edge's own wavevector, the next band lies 0.20 eV lower. Among the states within 0.1 eV of the edge, that vertical distance falls to about 0.10 eV.", "HSE06 puts the conduction bottom at zone-boundary point k = (0, 0, 0.5), so the electrons' masses may differ from these.", "The gap of these bands, 1.81 eV, is well under HSE06's with spin–orbit coupling, 3.65, but HSE06 can overstate the gaps of such compounds, so either may be the nearer."], "on_the_method": {"known_error": "We have no test on bands as narrow as its electrons' and holes', whose masses depend strongly on the functional, and whose real carriers often hop as small polarons."}}, "run_times": {"this_property": ["r²SCAN single point with band energies, 5 runs (12 atoms, 60 k-points): from 10 s to 17 s (both of those: bands at 320 k-points) on 16 vCPUs (Intel Xeon), summing to 65 s.", "r²SCAN single point with band energies (12 atoms, 60 k-points, bands at 1 k-point): 13 s on 4 vCPUs (Intel Xeon).", "BoltzTraP2, band interpolation and Boltzmann transport (12 atoms, 7 bands, 705 irreducible k-points): 12 s on 4 vCPUs (AMD EPYC).", "Together these used 19 vCPU-minutes."]}}